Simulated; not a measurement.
{"material": "R-3c Zr₃O(10-11) on P6₃/mmc AuSn(10-10)", "family": "joints between two conductors", "design": {"substrate": "AuSn", "film": "Zr3O", "fit": 1}, "method": "One abrupt interface between two stoichiometric slabs in vacuum, at 0 K, with the film strained to the substrate. Indices are on the axes of each space group's standard setting. Each crystal was relaxed beforehand in r²SCAN+rVV10 in VASP. The learned potential PET-MAD ranked its faces and endings, and with D3 chose the arrangement, and but for magnetic metals and some other magnets set the film's thinning and inner displacements and each slab's far face, which DFT holds as they are. r²SCAN+rVV10 in our DFT code (PAW, 480 eV, dipole correction) relaxed up to 6 Å on each side of the interface, and the same atoms of each slab alone, for up to three pairs of endings. The values are those of the pair with the highest work of separation less the cost of its two cuts, which is the potential's less what the bare slabs gain in DFT.", "check_against_measurements": {"summary": "The works were compared with published values for 30 pairs. The 6 pairs of solid elements, whose values rest on estimated surface energies, were 0.27 J/m² off (root mean square), but the 24 of a metal on a carbide, nitride or boride, mostly measured as liquid drops and then raised by 28% (the median by which the solid metals' calculated surface energies exceed their liquids' measured surface tensions), were 1.3 J/m² too high on average, and their differences hardly beat predicting none (1.15 against 1.26 J/m²). The work functions of 41 faces, nearly all of elements, were 0.31 eV off, and 0.11 eV too low on average. Works between other compounds, and the distance, are unchecked. About a fifth of the library was added after this comparison: most of its magnets, ordered alloys and semimetals, every crystal of over 24 atoms, and those with Pr, Nd or a noble gas.", "properties": {"work of separation": {"bar": "missed, with an error in a change of 1.18 J/m², against a bar of 0.45 and 1.44 for predicting no change", "least_change_taken_as_resolved": "1.45 J/m²"}, "contact potential": {"bar": "missed, with an error in a change of 0.41 eV, against a bar of 0.30 and 0.82 for predicting no change", "least_change_taken_as_resolved": "0.45 eV"}}}, "warnings": ["Nothing tests how far the two crystals would react in time, or whether this interface could be grown. Other faces, endings or oxygen contents can give very different values."], "caution": "Some of these results are doubtful; see the notes after them.", "substrate": {"formula": "AuSn", "space_group": "P6_3/mmc", "lattice_lengths_A": [4.334, 4.334, 5.586], "face": "(10-10)", "cells_in_the_ending": 1, "outer_planes_before_relaxing": "Sn, Au₂ at 1.3 Å, Sn at 2.5 Å", "on_the_relaxed_bare_face": "each element's outermost atom lies at a depth of 0.0 Å for Sn and 1.2 Å for Au", "bare_work_function_eV": 4.38}, "film": {"formula": "Zr3O", "space_group": "R-3c", "lattice_lengths_A": [5.644, 5.644, 15.541], "face": "(10-11)", "cells_in_the_ending": 1, "outer_planes_before_relaxing": "Zr, Zr at 0.7 Å, O at 1.2 Å, Zr at 1.6 Å", "on_the_relaxed_bare_face": "each element's outermost atom lies at a depth of 0.0 Å for Zr and 0.9 Å for O", "note": "The lattice lengths are the unstrained crystal's, and the bare levels the strained film's.", "bare_work_function_eV": 3.18}, "fit": "3 cells of Zr₃O(10-11) on 4 of AuSn(10-10), with [1-321] along [2-42-3], in 96.8 Å² and 124 atoms; the film is strained by +2.9% and +2.4% in the plane and −2.3% along its normal", "values": {"work_of_separation_J_per_m2": 2.96, "shortest_distance_across_A": 2.77, "contact_potential_eV": -1.2}, "standard_errors": {}, "definitions": {"work_of_separation_J_per_m2": "The energy to part the interface into two relaxed slabs, with the film still strained.", "shortest_distance_across_A": "The shortest distance between an atom of the substrate and one of the film.", "contact_potential_eV": "The film's work function less the substrate's, on the bare faces that join."}, "search": ["the learned potential PET-MAD, with D3's dispersion, relaxed 30 placings of 3 pairs of endings, and has a work of separation of 3.12 J/m² for this one", "AuSn ends, before relaxing and in one cell of its face, in Sn, Au₂ at 1.3 Å, Sn at 2.5 Å", "Zr₃O ends, before relaxing and in one cell of its face, in Zr, Zr at 0.7 Å, O at 1.2 Å, Zr at 1.6 Å"], "other_endings": ["in the same DFT with Zr₃O ending in Zr, O at 0.4 Å, Zr at 0.9 Å, Zr at 1.6 Å, which ranks 0.59 J/m² behind: contact potential −1.21 eV and work of separation 2.35 J/m², with a bare work function of 3.17 eV for Zr₃O and Zr–Sn nearest across (its joined cell's furthest atom, of Sn, moved 1.28 Å; less sure, for a rearranged joined cell and the start of a reaction or of mixing)", "in the same DFT with Zr₃O ending in O, Zr at 0.4 Å, Zr at 1.2 Å, Zr at 1.9 Å, which ranks 0.65 J/m² behind: contact potential −0.68 eV and work of separation 2.46 J/m², with a bare work function of 3.70 eV for Zr₃O and Zr–Sn nearest across (its joined cell's furthest atom, of Au, moved 2.42 Å; less sure, for a rearranged joined cell, the start of a reaction or of mixing and a slab that may have changed form)"], "bonding": "shortest distance across 2.77 Å (Zr–Au, the film's atom first); contacts within 1.17 times their covalent radii and 0.7 Å of both atoms' shortest: Zr–Au 18.6 per nm² at 2.77–3.53 Å, Zr–Sn 17.6 per nm² at 2.84–3.43 Å", "structure": {"cell_A": [[8.669, 5.586, 0.0], [-8.669, 5.586, 0.0], [0.0, 0.0, 38.4]], "symbols": "Sn Au Au Sn Sn Au Au Sn Sn Au Au Sn Sn Au Au Sn Sn Au Au Sn Sn Au Au Sn Sn Au Au Sn Sn Au Au Sn Sn Au Au Sn Sn Au Au Sn Sn Au Au Sn Sn Au Au Sn Sn Au Au Sn Sn Au Au Sn Sn Au Au Sn Sn Au Au Sn Zr O Zr Zr Zr O Zr Zr Zr O Zr Zr Zr O Zr Zr Zr O Zr Zr Zr O Zr Zr Zr O Zr Zr Zr O Zr Zr Zr O Zr Zr Zr O Zr Zr Zr O Zr Zr Zr O Zr Zr Zr O Zr Zr Zr O Zr Zr Zr O Zr Zr", "substrate_atoms": 64, "positions_from_the_learned_potential_A": [[-4.31, 6.98, 6.86], [-2.15, 5.58, 8.01], [-2.15, 8.39, 8.0], [0.02, 9.77, 9.11], [-2.17, 6.98, 10.5], [-4.33, 5.59, 11.65], [-4.33, 8.38, 11.65], [6.5, 4.19, 12.91], [-4.33, 6.98, 14.16], [-2.12, 5.61, 15.5], [-2.21, 8.35, 15.4], [-0.07, 9.63, 16.57], [-1.99, 6.56, 18.12], [-4.8, 5.54, 20.65], [-4.12, 8.04, 19.5], [6.97, 5.95, 20.55], [0.02, 1.4, 6.86], [-6.48, 5.58, 8.01], [2.19, 2.8, 8.0], [4.35, 4.19, 9.11], [2.17, 1.4, 10.5], [-8.67, 5.59, 11.65], [0.0, 2.79, 11.65], [2.17, 4.19, 12.91], [0.0, 1.4, 14.16], [-6.52, 5.59, 15.37], [2.15, 2.79, 15.39], [4.36, 4.11, 16.64], [-6.07, 7.01, 17.86], [0.3, 0.22, 18.6], [0.27, 3.2, 19.27], [2.66, 4.28, 20.39], [0.02, 6.98, 6.86], [2.18, 5.58, 8.01], [2.19, 8.39, 8.0], [-4.32, 4.19, 9.11], [2.17, 6.98, 10.5], [0.0, 5.59, 11.65], [0.0, 8.38, 11.65], [2.17, 9.77, 12.91], [0.0, 6.98, 14.16], [2.2, 5.57, 15.37], [2.15, 8.37, 15.4], [-4.37, 4.29, 16.6], [2.2, 6.87, 17.87], [0.54, 6.35, 20.04], [-1.45, 9.07, 19.24], [1.32, 9.19, 20.19], [4.35, 6.98, 6.86], [6.52, 5.58, 8.01], [-2.15, 2.8, 8.0], [0.02, 4.19, 9.11], [-2.17, 1.4, 10.5], [4.33, 5.59, 11.65], [-4.33, 2.79, 11.65], [-2.17, 4.19, 12.91], [4.33, 6.98, 14.16], [6.52, 5.58, 15.32], [-2.19, 2.83, 15.28], [0.04, 4.16, 16.69], [-2.08, 1.67, 17.75], [4.61, 5.56, 18.91], [-4.6, 3.02, 18.98], [-2.39, 3.89, 20.3], [3.77, 4.91, 31.54], [7.67, 5.94, 31.4], [-5.65, 7.15, 31.07], [1.05, 4.26, 30.3], [-0.03, 1.31, 29.63], [1.88, 2.41, 29.24], [3.73, 3.57, 28.8], [5.55, 6.16, 28.13], [0.87, 3.19, 27.31], [-1.08, 4.43, 26.96], [8.49, 5.62, 26.58], [-1.94, 2.63, 25.86], [5.65, 5.22, 25.07], [-1.12, 0.81, 24.66], [0.81, 1.96, 24.31], [2.59, 4.63, 23.53], [-2.1, 1.84, 22.92], [1.76, 2.75, 22.56], [-0.07, 4.15, 22.04], [1.08, 1.16, 21.22], [0.88, 10.5, 31.54], [-3.89, 5.94, 31.4], [0.12, 7.15, 31.07], [-1.84, 9.84, 30.3], [-2.92, 6.89, 29.63], [-1.01, 7.99, 29.24], [0.84, 9.16, 28.8], [-6.01, 6.16, 28.13], [-2.02, 8.77, 27.31], [4.7, 4.43, 26.96], [-3.0, 5.66, 26.6], [3.85, 2.69, 25.84], [-5.83, 5.38, 25.22], [-3.97, 6.51, 24.71], [-2.08, 7.66, 24.27], [-0.39, 10.22, 23.33], [-4.94, 7.32, 22.83], [-1.16, 8.36, 22.43], [5.39, 4.07, 21.97], [-2.08, 6.82, 21.17], [-2.01, 4.91, 31.54], [1.89, 5.94, 31.4], [5.9, 7.15, 31.07], [-4.73, 4.26, 30.3], [2.86, 6.89, 29.63], [4.77, 7.99, 29.24], [-2.05, 3.57, 28.8], [-0.23, 6.16, 28.13], [-4.91, 3.19, 27.31], [-6.86, 4.43, 26.96], [2.71, 5.64, 26.63], [0.96, 8.29, 25.74], [-0.14, 5.23, 25.07], [1.76, 6.41, 24.69], [3.71, 7.53, 24.41], [-3.14, 4.73, 23.47], [0.78, 7.22, 22.79], [-4.11, 2.92, 22.65], [-6.09, 4.14, 22.69], [3.76, 7.02, 21.29]], "relaxed_positions_A": [[-4.31, 6.98, 6.86], [-2.15, 5.58, 8.01], [-2.15, 8.39, 8.0], [0.02, 9.77, 9.11], [-2.17, 6.98, 10.5], [-4.33, 5.59, 11.65], [-4.33, 8.38, 11.65], [6.5, 4.19, 12.91], [-4.33, 6.98, 14.16], [-2.09, 5.61, 15.5], [-2.21, 8.35, 15.35], [-0.07, 9.58, 16.56], [-1.94, 6.45, 18.14], [-4.8, 5.59, 20.64], [-4.05, 8.11, 19.48], [6.92, 5.87, 20.44], [0.02, 1.4, 6.86], [-6.48, 5.58, 8.01], [2.19, 2.8, 8.0], [4.35, 4.19, 9.11], [2.17, 1.4, 10.5], [-8.67, 5.59, 11.65], [0.0, 2.79, 11.65], [2.17, 4.19, 12.91], [0.0, 1.4, 14.16], [-6.58, 5.59, 15.4], [2.15, 2.79, 15.37], [4.35, 4.05, 16.65], [-6.0, 6.97, 17.86], [0.31, 0.27, 18.53], [0.33, 3.33, 19.3], [2.7, 4.32, 20.39], [0.02, 6.98, 6.86], [2.18, 5.58, 8.01], [2.19, 8.39, 8.0], [-4.32, 4.19, 9.11], [2.17, 6.98, 10.5], [0.0, 5.59, 11.65], [0.0, 8.38, 11.65], [2.17, 9.77, 12.91], [0.0, 6.98, 14.16], [2.24, 5.57, 15.38], [2.17, 8.37, 15.37], [-4.36, 4.3, 16.52], [2.22, 6.9, 17.87], [0.53, 6.42, 20.03], [-1.33, 8.97, 19.14], [1.34, 9.24, 20.12], [4.35, 6.98, 6.86], [6.52, 5.58, 8.01], [-2.15, 2.8, 8.0], [0.02, 4.19, 9.11], [-2.17, 1.4, 10.5], [4.33, 5.59, 11.65], [-4.33, 2.79, 11.65], [-2.17, 4.19, 12.91], [4.33, 6.98, 14.16], [6.5, 5.59, 15.39], [-2.16, 2.84, 15.27], [0.09, 4.19, 16.69], [-2.08, 1.77, 17.78], [4.59, 5.65, 18.84], [-4.67, 3.19, 18.96], [-2.36, 3.86, 20.26], [3.78, 4.87, 31.53], [7.68, 5.89, 31.38], [-5.64, 7.11, 31.06], [1.06, 4.21, 30.29], [-0.02, 1.26, 29.62], [1.89, 2.36, 29.23], [3.74, 3.53, 28.79], [5.56, 6.12, 28.12], [0.88, 3.14, 27.29], [-1.07, 4.38, 26.95], [8.53, 5.58, 26.56], [-1.92, 2.61, 25.81], [5.68, 5.2, 25.08], [-1.11, 0.78, 24.64], [0.79, 1.94, 24.27], [2.59, 4.61, 23.53], [-2.13, 1.76, 22.84], [1.74, 2.75, 22.52], [-0.06, 4.16, 22.07], [1.02, 1.22, 21.15], [0.89, 10.45, 31.53], [-3.88, 5.89, 31.38], [0.14, 7.11, 31.06], [-1.83, 9.8, 30.29], [-2.91, 6.85, 29.62], [-1.0, 7.95, 29.23], [0.85, 9.11, 28.79], [-6.0, 6.12, 28.12], [-2.01, 8.73, 27.29], [4.71, 4.38, 26.95], [-2.99, 5.61, 26.59], [3.87, 2.66, 25.82], [-5.82, 5.34, 25.19], [-3.96, 6.46, 24.71], [-2.08, 7.62, 24.27], [-0.39, 10.21, 23.32], [-4.95, 7.29, 22.84], [-1.21, 8.37, 22.43], [5.41, 4.06, 22.03], [-2.1, 6.84, 21.17], [-2.0, 4.87, 31.53], [1.9, 5.89, 31.38], [5.92, 7.11, 31.06], [-4.72, 4.21, 30.29], [2.87, 6.85, 29.62], [4.78, 7.95, 29.23], [-2.04, 3.53, 28.79], [-0.22, 6.12, 28.12], [-4.9, 3.14, 27.29], [-6.85, 4.38, 26.95], [2.73, 5.61, 26.61], [0.98, 8.26, 25.72], [-0.11, 5.22, 25.08], [1.77, 6.39, 24.67], [3.69, 7.51, 24.37], [-3.15, 4.7, 23.49], [0.77, 7.22, 22.76], [-4.11, 2.89, 22.63], [-6.07, 4.13, 22.62], [3.68, 7.11, 21.22]], "largest_force_eV_per_A": 0.048}, "notes_on_the_results": {"warnings": ["The joined cell has rearranged, moving an atom of Sn in AuSn by 1.7 Å, and another search could end elsewhere."]}, "run_times": ["structure search with the learned potential PET-MAD and D3 (124 atoms): 243 s on 16 vCPUs (AMD EPYC).", "r²SCAN+rVV10 relaxation of a slab in our DFT code, 7 runs (60 to 124 atoms): 49 to 498 s each on 16 vCPUs (AMD EPYC, Intel Xeon).", "r²SCAN+rVV10 single point of a slab in our DFT code, 7 runs (60 to 124 atoms): 59 to 506 s each on 16 vCPUs (AMD EPYC, Intel Xeon)."]}